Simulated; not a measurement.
{"formula": "Pd14CuAg", "space_group": "Amm2", "property": "orbital make-up of the electronic states", "method": {"name": "r²SCAN, with Löwdin's projections of the states", "program": "our DFT code", "known_error": "In our tests on 61 crystals, our DFT code and VASP agreed within 0.05 eV on a centre and 1 point on a share nine times in ten, but another choice of orbitals often changes a share by 10 to 60% of itself, and typically moves a centre by 0.1 eV, or by 0.3 for an early metal's d and 0.7 for a metal's p."}, "notes": ["Our DFT code projects the states on free atoms' orbitals, made orthogonal by Löwdin's method, and our own script averages over energy, so counts and shares are approximate.", "A shell's centre is the mean energy of the middle 80% of its filled states, over all its element's atoms, and its marks are the means around their 10% and 90% points. Its count includes its share of the bonds, so a formally empty shell has one too.", "Energies are from the Fermi level, and states are counted down to −12 eV. A shell may have gaps between its marks, so its centre is a mean and needn't be a level. Weight in a distant band can pull a mark far out, and the centre too.", "Densities of states are of both spins, and are converged to about 5%, except beside narrow peaks and in dips. Those at the Fermi level are averaged over about 0.1 eV, so beside a steep edge they take in its tail.", "The rest of the states lies in shells that aren't named, such as most elements' outer s, or in no orbital, as between the atoms. Most metals' empty p shells aren't projected on, so their neighbours' counts and shares take in part of that weight."], "caution": "The crystal's structure or ground state is in some doubt; see the notes after the results.", "values": {"filled_shells": {"Pd 4d": {"electrons_per_atom": 9.3, "centre_eV": -2.5, "lower_mark_eV": -4.6, "upper_mark_eV": -0.5}, "Cu 3d": {"electrons_per_atom": 9.8, "centre_eV": -1.82, "lower_mark_eV": -3.3, "upper_mark_eV": -0.7}, "Ag 4d": {"electrons_per_atom": 9.8, "centre_eV": -4.29, "lower_mark_eV": -5.3, "upper_mark_eV": -1.8}}, "states_at_the_fermi_level_per_eV_per_atom": 1.07, "mean_states_per_eV_per_atom_in_ranges_from_the_fermi_level": {"−1.5 to 0 eV": 1.86, "−0.3 to 0 eV": 1.57, "0 to 0.3 eV": 1.0, "0 to 1.5 eV": 0.42}, "shares_at_the_fermi_level_percent": {"Pd 4d": 90, "Cu 3d": 2, "Ag 4d": 1, "the rest": 8}, "states_at_the_fermi_level_per_eV_per_atom_of_its_element": {"Pd 4d": 1.1, "Cu 3d": 0.28, "Ag 4d": 0.12}}, "structure": {"cell": {"a": 9.078, "b": 5.496, "c": 9.571}, "sites": [["Pd", "2a", 0, 0, 0], ["Pd", "2a", 0, 0, 0.4992], ["Pd", "4c", 0.2486, 0, 0.6641], ["Pd", "4c", 0.2549, 0, 0.1661], ["Pd", "4d", 0, 0.2493, 0.2497], ["Pd", "4e", 0.5, 0.249, 0.5776], ["Pd", "8f", 0.252, 0.2477, 0.4145], ["Cu", "2b", 0.5, 0, 0.3288], ["Ag", "2b", 0.5, 0, 0.8274]], "relaxed_in": "r²SCAN", "starting_structure": "a calculated one from the Alexandria database"}, "ground_state": {"method": "r²SCAN", "program": "our DFT code", "energy_above_hull_meV_per_atom": 24, "magnetic_order": "ferromagnetic"}, "notes_on_the_results": {"notes": ["Within 1.5 eV of the Fermi level the density of states, per eV and atom and averaged over about 0.1 eV, is highest (2.20) at −0.45 eV. Within 1.5 eV of the Fermi level it is lowest (0.22) at +1.10 eV.", "The remaining notes are on the crystal's structure and ground state.", "DFT often gives a metal weak moments that the real one lacks, so this one's may not be real."]}, "run_times": {"this_property": ["Our DFT code, r²SCAN single point with density of states (16 atoms, 256 k-points, 1,568-point k-mesh for the density of states, spin-polarised): 8.9 min on 16 vCPUs (Intel Xeon)."]}}